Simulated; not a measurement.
{"formula": "AgCu2TaSe4", "space_group": "P-42m", "property": "point defect", "of": {"defect": "Se vacancy"}, "method": {"name": "HSE06 supercell at one k-point, with the atoms held where r²SCAN+rVV10 left them after a search in PBEsol, and corrected for its size", "program": "VASP 6.6.1, with our DFT code for the band gap and the permittivities, and pydefect 0.10.1 for the correction", "known_error": "Seven anion vacancies' levels were 0.5 eV from measured ones on average."}, "notes": ["Charges from +2 to −2 were calculated, in a supercell of 48 atoms whose images lie 10.0 Å apart. There, at one mean-value k-point, away from Γ, VASP relaxed 13 defect structures with PBEsol, and then, with r²SCAN+rVV10, the best at each charge that the defect held. A relaxation stops, often at its first step in the second functional, once it is predicted to gain under 4 meV more in the first or 8 meV in the second, and that gain is counted. One that runs out of steps may have up to 50 meV left. The size correction (after Kumagai and Oba) uses a static permittivity of 6.1 to 6.7 by axis.", "The remaining notes are on the crystal's structure and ground state.", "r²SCAN+rVV10 puts Cu's and Ag's filled d levels too high, so such a compound's gap is typically 0.6 to 1.1 eV too narrow, and can close."], "caution": "Some of these results are doubtful; see the notes after them.", "structure": {"cell": {"a": 5.651, "c": 6.056}, "sites": [["Ag", "1a", 0, 0, 0], ["Cu", "2f", 0.5, 0, 0.5], ["Ta", "1c", 0, 0, 0.5], ["Se", "4n", 0.2555, 0.2555, 0.2748]], "relaxed_in": "r²SCAN+rVV10", "starting_structure": "a calculated one, made by putting other elements into a structure from the Materials Project or the Crystallography Open Database and relaxing it with the learned potential PET-OMat"}, "values": {"host_band_gap_eV": 2.31, "stable_charges": [1, 0, -1], "transition_levels": [{"charges": "+1/0", "above_valence_band_eV": 0.05, "below_conduction_band_eV": 2.27}, {"charges": "0/-1", "above_valence_band_eV": 2.14, "below_conduction_band_eV": 0.17}]}, "ground_state": {"method": "r²SCAN+rVV10", "program": "our DFT code", "energy_above_hull_meV_per_atom": 0, "magnetic_order": "none"}, "notes_on_the_results": {"notes": ["VASP then ran HSE06 on five of the defect's structures and on the perfect cell, with the atoms held. Those are the states that were stable in r²SCAN or might become so, and the hybrid hasn't tested any other charge. The valence-band top is the perfect cell's highest level, moved by r²SCAN's step from its k-point to the true top, and the gap of 2.3 eV is HSE06's by our DFT code. These values leave out spin–orbit coupling, which narrows the ground state's gap by 0.03 eV.", "As the Fermi level rises through the gap, the defect's charge goes from +1 to 0, then −1. (+1/0) lies 0.05 eV above the valence-band top and 2.27 eV below the conduction-band bottom. (0/−1) lies 2.14 eV above the valence-band top and 0.17 eV below the conduction-band bottom.", "Counting from the valence-band top, the study from r²SCAN+rVV10's energies, in the same gap, has (+1/0) at 0.05 eV; (0/−1) at 1.88 eV.", "At a charge of +1, with one unpaired electron and 79% of the atoms' spin on one Ta, its 2 nearest Cu (at first 2.42 Å away) move about 0.25 Å outwards, its nearest Ta (at first 2.46 Å away) moves about 0.15 Å outwards, and its nearest Ag (at first 2.63 Å away) moves by under 0.05 Å on average. At a charge of 0, one Ag atom nearby moves 1.1 Å towards the site, and then has 1 Ta at 2.76 Å, 2 Cu at 2.92 Å and 3 Se at 2.92 to 3.04 Å. At a charge of −1, with one unpaired electron and 48% of the atoms' spin on one Ta, one Ag atom nearby moves 2.3 Å, into the empty site, and then has 2 Cu at 2.62 Å and 1 Ta at 2.73 Å.", "At a charge of −1 it has in effect become Ag on Se's site beside a vacancy of Ag. No barrier to that change was calculated, so a plain vacancy may persist, with other levels. Only the nearest neighbours are listed, so longer bonds may be left out.", "The level (+1/0) lies so near the valence-band top that the charge +1 may not be stable."]}, "run_times": {"this_property": ["Our DFT code, r²SCAN single point, 2 runs (8 atoms): 6 s (48 k-points) and 15 s (192 k-points) on 4 vCPUs (AMD EPYC).", "Our DFT code, r²SCAN single point with band energies, 2 runs (8 atoms, 48 k-points): 6 s (bands at 13 k-points) and 16 s (bands at 41 k-points) on 4 vCPUs (AMD EPYC).", "Our DFT code, HSE06 single point with band energies (8 atoms, 54 k-points, bands at 8 k-points): 92 s on 16 vCPUs (Intel Xeon).", "Our DFT code, r²SCAN single point with band energies (8 atoms, 5×5×5 k-mesh, bands at 4 k-points): 7 s on 4 vCPUs (AMD EPYC).", "Our DFT code, r²SCAN DFPT Γ-point phonons, permittivity and Born charges with their ground state (8 atoms, 5×5×5 k-mesh, further k-points of its own for the field's response): 52 s on 16 vCPUs (Intel Xeon).", "pydefect, finite-size charge corrections, 18 runs: 2 s each on 4 vCPUs (AMD EPYC), summing to 36 s.", "Its runs, timed or not, include those on the perfect crystal, and the semilocal search for the defect's structures."]}}